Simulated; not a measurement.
{"material": "amorphous SiO₂/largely crystalline HfO₂ with an oxide layer of 75% B and 25% Ag", "family": "dipole layers between amorphous silica and largely crystalline hafnia", "design": {"dopant": "Ag", "codopant": "B", "share": 75}, "added_cations_1e14_per_cm2": {"Ag": 1.81, "B": 5.44}, "method": "Learned potentials made this structure. NEP89 quenched the two films, and PET-MAD relaxed them, and then, with every mass set to 25 u, melted the middle of the stack at 5000 K, held it at 3200 K for 4.5 ps, cooled it to 1400 K in 9 ps and then to 100 K, and relaxed it. r²SCAN at 500 eV (PAW, Γ point, dipole correction) then relaxed it for up to 12 steps, towards 0.12 eV/Å. Atoms tagged 0 stayed where the potentials put them, and those tagged 2 moved as one body. The undoped stacks' and crystalline oxides' values were calculated beforehand in the DFT code, with the same PAW files. A threshold shift is the vacuum step of a blank, which is the same stack with a layer of HfO₂, less this stack's.", "check_against_measurements": "This method missed its check: for six elements, differences between mean shifts were 0.32 V off, where 0.25 was allowed and predicting no change gives 0.44. That supports a large change's direction, and not its size. The other quantities are unchecked. No measured shift was compared for Ag. No measured shift was compared for B.", "limits": "There is no silicon channel, gate metal or fixed charge, and the layer was put at the interface by hand. The potentials have no explicit long-range electrostatics. PET-MAD's energies favour large dipoles more than r²SCAN's do, so it probably exaggerates differences between layers. The slab's free faces can set its gap. The melt's height is fixed by an assumed volume for each oxide, which the added thickness mostly repeats.", "note": "This is one small glass. Its step scatters from glass to glass by 0.6 to 1.2 V, depending on the layer, so only the mean of many is a prediction. A state's shares are as the DFT code divides it among the atoms, and another division would give other shares.", "zero_of_the_shifts": "The blank only adds HfO₂ to HfO₂, which should shift nothing, yet its vacuum step lies 0.26 ± 0.05 V from that of the stack with no layer, for an unknown cause. So the zero of these shifts is unsure by about that much, and those from the blank were mostly more negative than the measured ones.", "threshold_shift_of_all_cells_V": {"mean": -0.613, "standard_error": 0.095, "cells": 127, "mean_from_the_stack_with_no_layer": -0.352}, "r2SCAN": {"vacuum_step_hafnia_less_silica_eV": -4.394, "slab_gap_eV": 0.313, "highest_filled_state_shares": {"Si": 0.03, "O": 0.32, "Hf": 0.0, "B": 0.0, "Ag": 0.65}, "lowest_empty_state_shares": {"Si": 0.0, "O": 0.4, "Hf": 0.59, "B": 0.0, "Ag": 0.0}, "threshold_shift_V": 2.089, "largest_force_left_eV_per_angstrom": 0.065, "dopants": {"Ag": {"effective_coordination_number": 2.87, "oxygen_bond_angstrom": 2.216, "share_of_its_oxygens_on_Si": 0.5, "share_of_its_oxygens_on_Hf": 0.67}, "B": {"effective_coordination_number": 2.98, "oxygen_bond_angstrom": 1.371, "share_of_its_oxygens_on_Si": 0.38, "share_of_its_oxygens_on_Hf": 0.5}}, "Si_O_Si_bridges": 42, "oxygens_on_one_Si": 12, "O_O_bonds": 0}, "structure_from_the_learned_potentials": {"cell_angstrom": [10.5, 10.5, 29.0], "elements": "Si O Si Si Si O O Si O O Si O O O O O Si O Si O O O O Si O Si Si O O O O Si O O O Si Si Si O O O Si Si Si Si O Si O O O O O O Si O O Si O O O O O O O O O Si O O Si O O Hf Hf O O O O Hf O Hf O O O O O O O Hf O O O O Hf Hf O O O Hf Hf O O Hf Hf O O O Hf O O O O O O O Hf Hf O Hf O O O O O O O O Hf O Hf O Hf Hf O O Hf O Hf O Hf O Hf Hf O O B B B O Ag O O O O B O B O O Ag B O", "tags": "000101000001100001110101011000110100001110110110101011000011010011101011212221211122111211212222122122212211221122212211112211121211211221221111111111111111111111", "positions_angstrom": [[4.517, 4.554, 6.365], [3.075, 4.313, 7.059], [4.161, 9.939, 6.382], [6.575, 8.917, 12.322], [8.043, 7.101, 6.448], [4.432, 0.86, 10.361], [4.951, 3.144, 5.709], [3.866, 0.668, 8.863], [1.1, 3.578, 8.725], [8.564, 9.489, 8.814], [5.426, 1.963, 6.726], [6.694, 2.388, 10.541], [8.082, 2.427, 12.664], [9.339, 2.092, 8.453], [1.422, 2.11, 6.618], [8.844, 5.83, 5.852], [1.598, 0.598, 7.199], [5.43, 7.862, 11.884], [5.11, 2.267, 10.897], [7.049, 9.59, 10.924], [9.036, 8.365, 6.51], [4.31, 3.528, 10.254], [6.899, 2.22, 7.291], [10.024, 4.693, 15.398], [2.257, 0.732, 8.677], [5.48, 6.314, 11.431], [8.559, 9.832, 10.398], [7.51, 6.721, 7.946], [4.508, 1.939, 8.08], [8.569, 0.456, 6.557], [2.173, 5.352, 10.159], [9.477, 8.263, 12.729], [5.689, 4.797, 7.472], [3.315, 3.341, 14.522], [2.621, 10.382, 6.163], [6.006, 6.187, 8.244], [9.541, 4.578, 6.567], [8.461, 1.982, 7.072], [4.108, 5.573, 11.84], [5.812, 6.142, 9.847], [9.604, 8.902, 11.211], [9.264, 9.726, 7.346], [3.269, 2.526, 13.125], [2.498, 4.478, 15.353], [1.624, 3.633, 7.172], [8.904, 0.872, 10.734], [8.242, 2.294, 11.08], [5.227, 0.574, 5.911], [5.54, 6.195, 14.432], [0.638, 4.596, 6.308], [2.539, 1.107, 13.442], [5.017, 7.252, 7.524], [10.129, 6.84, 12.883], [3.2, 4.493, 10.997], [9.304, 4.631, 8.201], [4.519, 5.859, 5.374], [5.155, 7.275, 5.897], [0.322, 10.137, 7.391], [7.908, 7.058, 17.439], [4.783, 2.276, 12.52], [6.736, 7.377, 5.513], [2.538, 3.927, 16.897], [4.384, 8.617, 5.476], [4.37, 9.854, 8.022], [7.867, 8.249, 13.041], [9.352, 3.417, 10.575], [7.753, 3.009, 14.104], [8.979, 3.137, 6.05], [1.011, 4.782, 14.789], [10.008, 3.449, 9.086], [2.471, 3.44, 12.057], [9.17, 3.582, 14.626], [3.732, 2.877, 22.106], [1.88, 6.574, 19.495], [8.976, 1.466, 21.62], [3.734, 1.505, 23.58], [1.985, 3.995, 21.803], [1.874, 9.698, 14.67], [0.234, 2.88, 22.101], [7.08, 2.841, 19.948], [5.424, 1.294, 19.336], [9.164, 6.077, 15.583], [5.481, 1.466, 21.62], [3.73, 6.765, 23.551], [0.569, 2.674, 19.941], [0.262, 7.927, 19.948], [7.157, 9.53, 16.072], [1.987, 9.252, 21.792], [5.285, 6.64, 19.515], [7.019, 10.5, 19.541], [7.233, 4.325, 23.624], [0.228, 5.437, 19.418], [3.729, 4.323, 23.626], [0.236, 8.135, 22.072], [5.481, 5.473, 23.189], [8.981, 3.992, 21.809], [3.336, 5.864, 15.194], [3.739, 9.561, 23.61], [8.986, 0.21, 23.197], [0.49, 9.182, 17.937], [5.481, 3.993, 21.814], [0.235, 4.325, 23.618], [7.236, 8.132, 22.076], [4.242, 3.974, 17.921], [0.232, 6.765, 23.544], [5.478, 6.72, 21.598], [3.656, 2.656, 19.759], [9.072, 6.906, 19.31], [5.49, 9.25, 21.795], [1.985, 6.725, 21.593], [2.151, 0.051, 17.85], [7.195, 1.796, 15.033], [7.23, 1.507, 23.581], [0.237, 9.562, 23.61], [0.235, 1.506, 23.571], [8.953, 0.539, 19.69], [3.737, 8.132, 22.073], [7.23, 6.765, 23.552], [5.927, 0.246, 15.124], [3.538, 5.497, 19.193], [8.964, 9.238, 18.578], [10.23, 4.083, 16.883], [8.977, 6.721, 21.594], [7.239, 9.562, 23.615], [5.935, 4.758, 19.139], [5.386, 2.407, 17.736], [0.399, 0.016, 19.62], [1.984, 5.473, 23.182], [10.176, 7.191, 17.456], [7.23, 2.879, 22.107], [9.047, 1.862, 18.289], [6.955, 9.007, 17.922], [8.982, 5.473, 23.184], [5.239, 7.835, 17.938], [7.166, 7.624, 19.885], [5.488, 0.211, 23.199], [1.989, 1.468, 21.618], [9.892, 3.678, 18.689], [8.985, 9.25, 21.792], [1.988, 0.211, 23.196], [3.694, 7.928, 19.995], [2.071, 1.248, 19.548], [3.697, 9.253, 18.316], [8.259, 4.81, 19.207], [6.616, 5.584, 12.362], [6.302, 5.344, 13.673], [4.695, 5.758, 15.43], [0.516, 9.585, 14.787], [10.162, 9.346, 13.778], [0.863, 6.124, 11.485], [3.778, 0.084, 19.832], [6.662, 4.165, 14.241], [3.944, 0.206, 15.166], [5.29, 10.347, 17.724], [9.062, 6.817, 16.715], [5.1, 5.167, 16.582], [7.084, 4.105, 19.406], [2.116, 7.92, 17.978], [5.996, 10.016, 13.353], [9.018, 0.931, 16.131], [2.804, 0.173, 14.422], [0.011, 9.734, 16.088]]}, "structure_after_r2SCAN": {"cell_angstrom": [10.5, 10.5, 29.0], "elements": "Si O Si Si Si O O Si O O Si O O O O O Si O Si O O O O Si O Si Si O O O O Si O O O Si Si Si O O O Si Si Si Si O Si O O O O O O Si O O Si O O O O O O O O O Si O O Si O O Hf Hf O O O O Hf O Hf O O O O O O O Hf O O O O Hf Hf O O O Hf Hf O O Hf Hf O O O Hf O O O O O O O Hf Hf O Hf O O O O O O O O Hf O Hf O Hf Hf O O Hf O Hf O Hf O Hf Hf O O B B B O Ag O O O O B O B O O Ag B O", "tags": "000101000001100001110101011000110100001110110110101011000011010011101011212221211122111211212222122122212211221122212211112211121211211221221111111111111111111111", "positions_angstrom": [[4.517, 4.554, 6.365], [3.075, 4.313, 7.059], [4.161, 9.939, 6.382], [6.691, 8.871, 12.333], [8.043, 7.101, 6.448], [4.459, 0.837, 10.364], [4.951, 3.144, 5.709], [3.866, 0.668, 8.863], [1.1, 3.578, 8.725], [8.564, 9.489, 8.814], [5.426, 1.963, 6.726], [6.803, 2.258, 10.577], [8.23, 2.403, 12.687], [9.339, 2.092, 8.453], [1.422, 2.11, 6.618], [8.844, 5.83, 5.852], [1.598, 0.598, 7.199], [5.526, 7.83, 11.94], [5.215, 2.195, 10.91], [7.148, 9.569, 10.957], [9.036, 8.365, 6.51], [4.479, 3.503, 10.322], [6.899, 2.22, 7.291], [10.261, 4.68, 15.369], [2.257, 0.732, 8.677], [5.567, 6.286, 11.448], [8.654, 9.789, 10.399], [7.51, 6.721, 7.946], [4.508, 1.939, 8.08], [8.569, 0.456, 6.557], [2.382, 5.302, 10.123], [9.582, 8.148, 12.705], [5.689, 4.797, 7.472], [3.582, 3.387, 14.527], [2.621, 10.382, 6.163], [6.006, 6.187, 8.244], [9.541, 4.578, 6.567], [8.461, 1.982, 7.072], [4.249, 5.505, 11.942], [5.836, 6.14, 9.86], [9.676, 8.82, 11.204], [9.264, 9.726, 7.346], [3.447, 2.518, 13.154], [2.747, 4.504, 15.345], [1.624, 3.633, 7.172], [9.045, 0.812, 10.785], [8.352, 2.23, 11.09], [5.227, 0.574, 5.911], [5.768, 6.242, 14.461], [0.638, 4.596, 6.308], [2.706, 1.134, 13.593], [5.017, 7.252, 7.524], [10.155, 6.701, 12.87], [3.341, 4.471, 11.026], [9.304, 4.631, 8.201], [4.519, 5.859, 5.374], [5.155, 7.275, 5.897], [0.322, 10.137, 7.391], [8.148, 7.102, 17.432], [4.94, 2.185, 12.559], [6.736, 7.377, 5.513], [2.791, 3.937, 16.898], [4.384, 8.617, 5.476], [4.37, 9.854, 8.022], [7.979, 8.236, 13.083], [9.392, 3.397, 10.588], [7.962, 3.037, 14.107], [8.979, 3.137, 6.05], [1.256, 4.794, 14.795], [10.008, 3.449, 9.086], [2.623, 3.389, 12.091], [9.419, 3.518, 14.657], [3.978, 2.881, 22.095], [2.113, 6.601, 19.47], [9.221, 1.47, 21.61], [3.98, 1.509, 23.57], [2.231, 3.999, 21.793], [2.065, 9.629, 14.642], [0.479, 2.885, 22.09], [7.341, 2.868, 19.95], [5.664, 1.313, 19.336], [9.381, 6.044, 15.602], [5.726, 1.471, 21.609], [3.976, 6.769, 23.54], [0.8, 2.693, 19.939], [0.497, 7.94, 19.946], [7.367, 9.601, 16.056], [2.233, 9.256, 21.781], [5.529, 6.683, 19.487], [7.274, 10.536, 19.552], [7.478, 4.33, 23.614], [0.471, 5.453, 19.405], [3.975, 4.327, 23.615], [0.482, 8.139, 22.061], [5.726, 5.477, 23.179], [9.227, 3.996, 21.798], [3.57, 5.902, 15.258], [3.984, 9.565, 23.599], [9.231, 0.215, 23.187], [0.718, 9.211, 17.885], [5.726, 3.997, 21.803], [0.48, 4.33, 23.608], [7.481, 8.136, 22.066], [4.483, 4.019, 17.915], [0.478, 6.769, 23.533], [5.724, 6.724, 21.587], [3.904, 2.673, 19.795], [9.311, 6.922, 19.288], [5.736, 9.254, 21.784], [2.231, 6.729, 21.583], [2.374, 0.096, 17.827], [7.346, 1.851, 15.053], [7.476, 1.511, 23.571], [0.483, 9.567, 23.599], [0.48, 1.51, 23.56], [9.206, 0.567, 19.662], [3.982, 8.137, 22.063], [7.476, 6.77, 23.542], [6.096, 0.278, 15.08], [3.777, 5.534, 19.189], [9.209, 9.278, 18.554], [10.493, 4.106, 16.88], [9.222, 6.726, 21.584], [7.485, 9.566, 23.605], [6.173, 4.788, 19.18], [5.646, 2.459, 17.774], [0.653, 0.026, 19.617], [2.23, 5.477, 23.172], [10.414, 7.204, 17.444], [7.476, 2.883, 22.096], [9.298, 1.877, 18.26], [7.204, 9.057, 17.881], [9.228, 5.477, 23.174], [5.486, 7.888, 17.929], [7.411, 7.64, 19.888], [5.733, 0.215, 23.188], [2.234, 1.473, 21.608], [10.129, 3.694, 18.663], [9.231, 9.254, 21.782], [2.234, 0.215, 23.185], [3.941, 7.96, 19.984], [2.302, 1.271, 19.522], [3.932, 9.303, 18.275], [8.5, 4.824, 19.176], [6.765, 5.595, 12.351], [6.528, 5.399, 13.672], [4.937, 5.809, 15.457], [0.706, 9.506, 14.732], [10.344, 9.2, 13.767], [0.961, 6.059, 11.413], [3.988, 0.101, 19.822], [6.962, 4.262, 14.282], [4.115, 0.13, 15.273], [5.533, 10.4, 17.756], [9.295, 6.818, 16.7], [5.354, 5.244, 16.638], [7.324, 4.132, 19.402], [2.346, 7.957, 17.974], [6.121, 9.995, 13.367], [9.256, 0.943, 15.977], [2.982, 0.14, 14.492], [0.213, 9.735, 16.055]]}, "run_times": ["melt and quench of 2 cells with the learned potential PET-MAD, 64 runs (162 atoms): 2,825 to 5,617 s each on 4 vCPUs (AMD EPYC, Intel Xeon).", "r²SCAN relaxation, 127 runs (162 atoms): 125 to 1,172 s each on 16 vCPUs (AMD EPYC, Intel Xeon).", "HSE06 single point, 4 runs (162 atoms): 470 to 717 s each on 16 vCPUs (AMD EPYC, Intel Xeon)."]}